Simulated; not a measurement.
{"formula": "VAs", "space_group": "Cmcm", "property": "electron–phonon coupling and superconductivity", "method": {"name": "An attempt at harmonic phonons and their coupling to the electrons by linear response in r²SCAN, without spin–orbit coupling, and then at the isotropic Eliashberg equations, with an assumed μ* of 0.13, the conventional value (arXiv:cond-mat/9604124), which we take at the phonons' root mean square energy", "program": "dft", "known_error": "In our tests on 39 superconductors it gave 0.3 to 5.5 times the measured transition temperature, and typically 1.3 times, on 20 its λ was typically 1.5 times the value inferred from experiment, and a few metals that hardly superconduct, or don't, got transitions of up to 12 K."}, "notes": ["The remaining notes are on the crystal's structure and ground state.", "A non-collinear magnetic order, of which none was calculated, may be lower.", "r²SCAN can give a metal moments that are too large, or that the real one lacks, and can choose the wrong order.", "r²SCAN's large moments on V made several metals' volumes over 5% too large in our tests."], "caution": "Some of these results are doubtful; see the notes after them.", "structure": {"cell": {"a": 3.453, "b": 6.127, "c": 6.186}, "sites": [["V", "4a", 0, 0, 0], ["As", "4c", 0, 0.3328, 0.25]], "relaxed_in": "r²SCAN", "starting_structure": "a calculated one from the Materials Project"}, "values": {"electron_phonon_coupling_lambda": null, "superconducting_temperature_K": null}, "ground_state": {"method": "r²SCAN", "program": "dft", "energy_above_hull_meV_per_atom": 0, "magnetic_order": "antiferromagnetic"}, "notes_on_the_results": {"notes": ["No value is given. The ground state has moments, which a run in PBEsol didn't keep, and this calculation is of the crystal without them.", "The run's numbers follow all the same. They may be far off.", "The DFT code relaxed the crystal again in r²SCAN, where its volume is 7.7% smaller, its cell's proportions change by 12% and its space group becomes P6_3/mmc. Linear response gave its harmonic phonons and their coupling to the electrons, on a mesh that stands for a supercell 13 Å wide. The electrons' smearing of 0.4 eV, with which the phonons were calculated, can hide a weak charge-density wave. For the sums over the Fermi surface, the phonons and their coupling were interpolated onto a much denser mesh.", "Coupling: λ = 0.24, with 0.70 states per eV per atom at r²SCAN's Fermi level. The phonons that couple have a logarithmic mean of 20.6 meV and a root mean square of 24.9 meV, so λ⟨ω²⟩ = 151 meV². That product goes inversely as the mass of the atoms that move, so it weighs light atoms most, and compares the strength of scattering only between crystals of like masses. The highest phonon is 41.4 meV.", "Phonons under 23.7 meV give half of λ. By wavevector, the 34% of the zone that couples most strongly gives half. The three lowest of the 12 branches give 42%. By the atoms that move, V gives 0.12 and As gives 0.12.", "Transition: the isotropic Eliashberg equations give none down to 0.1 K with an assumed repulsion of μ* = 0.13, or even 0.10.", "The coupling makes the electrons 1 + λ = 1.24 times as heavy, and with that their heat capacity over the temperature is γ = 4.09 mJ/(mol K²) per formula unit. The bands alone give a plasma energy of E = 2.8 eV and a Fermi speed of v = 0.25 × 10⁶ m/s, in the mean over directions. With no isotropic transition, no gap, penetration depth or coherence length is given.", "With an eighth of the points on the mesh for the Fermi surface, λ comes out within 1%. The density of states on the mesh for the Fermi surface is 5% below the converged one, so λ is probably about as much too low. The figure that is given for the states at the Fermi level is the converged one, and not the mesh's. The phonons' own mesh wasn't refined.", "The remaining notes are on the crystal's structure and ground state.", "The crystal's relaxation moved far from the starting structure.", "The crystal's relaxation began in space group Pnma with 8 atoms in the primitive cell, and ended within 0.03 Å of the higher symmetry of space group Cmcm."]}, "run_times": {"this_property": ["r²SCAN single point (4 atoms, 144 k-points): 5 s on 4 vCPUs (AMD EPYC).", "r²SCAN relaxation, 2 runs (4 atoms): 13 s (720 k-points, 5 steps) and 14 s (576 k-points, 6 steps) on 4 vCPUs (AMD EPYC).", "r²SCAN relaxation (4 atoms, 3,600 k-points, 5 steps): 16 s on 16 vCPUs (AMD EPYC).", "r²SCAN DFPT electron–phonon coupling with its ground state, Boltzmann resistivity and Eliashberg equations (4 atoms, 864 k-points, 32-point q-mesh, 10,976-point fine k- and q-mesh): 24 min on 16 vCPUs (AMD EPYC).", "Together these used 6.6 vCPU-hours."]}}